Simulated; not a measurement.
{"formula": "Na2BeSnCl6", "space_group": "R3", "property": "Mössbauer parameters", "of": {"nucleus": "119Sn"}, "method": {"name": "r²SCAN+rVV10", "program": "dft", "known_error": "In our tests its isomer shifts missed 27 measured ones by 0.12 mm/s on average, and its splittings were typically a quarter off, and too large for tin(II)."}, "notes": ["The parameters are for atoms at rest. Velocities are for the γ ray of 23.87 keV. The splitting has the sign of eQVzz, for the excited level's tabulated quadrupole moment Q of −132 mb (Stone, IAEA, INDC(NDS)-0833, 2021).", "The isomer shift is against CaSnO₃ or SnO₂, from the density at the nucleus by a straight line that is fitted to the measured shifts of 27 sites. How well it ranks similar crystals hasn't been tested.", "Spin–orbit coupling is left out, which can move the gradients at and beside Sn. In our tests it moved some heavy elements' by next to nothing, and Bi's in Bi₂Se₃ by over half.", "The remaining notes are on the crystal's structure and ground state.", "The gap of a halide in r²SCAN+rVV10 is typically 25 to 35% too narrow, by our tests."], "structure": {"cell": {"a": 6.632, "c": 19.976}, "sites": [["Na", "3a", 0, 0, 0], ["Na", "3a", 0, 0, 0.4955], ["Be", "3a", 0, 0, 0.2539], ["Sn", "3a", 0, 0, 0.8095], ["Cl", "9b", 0.0085, 0.6757, 0.4114], ["Cl", "9b", 0.0353, 0.3075, 0.254]], "relaxed_in": "r²SCAN+rVV10", "starting_structure": "a calculated one from the Alexandria database"}, "values": {"sites": {"Sn": {"isomer_shift_mm_per_s": 3.68, "quadrupole_splitting_mm_per_s": 0.91, "Vzz_1e21_V_per_m2": -10.9, "asymmetry": 0, "Vzz_axis": "along c"}}}, "ground_state": {"method": "r²SCAN+rVV10", "program": "dft", "energy_above_hull_meV_per_atom": 71, "magnetic_order": "none"}, "notes_on_the_results": {"notes": ["By Löwdin's projections, Sn's valence shell holds 1.84 s and 1.49 p electrons, of which the p orbital along the axis of Vzz holds 0.60 electrons, and the two across it 0.45 each on average. These counts move charge from anions to cations, so they compare only between sites with like neighbours, and to about 0.03 electron. In our tests an imbalance of under 0.2 electron followed the gradient poorly. In a few test crystals an s electron was worth about +3.6 mm/s of shift, and a p electron −0.4."]}, "run_times": {"this_property": ["r²SCAN+rVV10 single point with electric field gradients (10 atoms, 196 k-points): 17 s on 4 vCPUs (AMD EPYC).", "r²SCAN+rVV10 single point (10 atoms, 196 k-points): 18 s on 4 vCPUs (AMD EPYC).", "Together these used 2.3 vCPU-minutes."]}}